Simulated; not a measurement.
{"formula": "BaFeF4", "space_group": "Cmc2_1", "property": "vacancy", "of": {"defect": "Ba vacancy", "charge": 0}, "method": {"name": "r²SCAN+U (U = 2.5 eV on Fe) supercell, relaxed in a fixed cell", "program": "dft", "known_error": ""}, "notes": ["Only the neutral defect was calculated, though in a crystal with a gap a charged one may cost less.", "The remaining notes are on the crystal's structure and ground state.", "In our tests on five chlorides and bromides, the gap in r²SCAN with a U was up to 1.5 eV too narrow. We have tested no fluoride, whose gap may be several eV too narrow.", "r²SCAN+U can choose the wrong magnetic order, or give one to a crystal that really has none."], "structure": {"cell": {"a": 4.292, "b": 14.912, "c": 5.719}, "sites": [["Ba", "4a", 0, 0.151, 0], ["Fe", "4a", 0, 0.4124, 0.0349], ["F", "4a", 0, 0.0829, 0.5388], ["F", "4a", 0, 0.3021, 0.2385], ["F", "4a", 0, 0.3248, 0.7626], ["F", "4a", 0, 0.4677, 0.3866]], "relaxed_in": "r²SCAN+U (U = 2.5 eV on Fe)", "starting_structure": "a measured one from the Crystallography Open Database"}, "values": {"formation_energy_with_its_atom_put_in_its_element_eV": null, "element_as": null, "change_of_net_moment_muB": null}, "ground_state": {"method": "r²SCAN+U", "program": "dft", "energy_above_hull_meV_per_atom": 0, "magnetic_order": "antiferromagnetic"}, "notes_on_the_results": {"notes": ["Its energy isn't settled. It changes how the orbitals are filled over 5.0 Å away, so the supercell has left the crystal's state. In a supercell of 96 atoms that repeats every 11.4 Å, the calculation gave 7.34 eV for the vacancy, against bcc Ba (space group Im-3m). A lone vacancy's energy in this crystal may be very different, so nothing here counts as a value. A learned potential (PET-OMat) gave DFT its first guess. Two further starting structures for DFT had a new bond between two of the vacancy's anions. Those gave no clearly lower form."]}, "run_times": {"this_property": ["The learned potential PET-OMat, relaxations of a supercell with a vacancy (95 atoms, 1 defect position): 75 s on 16 vCPUs (Intel Xeon).", "r²SCAN+U relaxation in a fixed cell, 10 runs (4 k-points, spin-polarised): from 2.0 min (96 atoms, 6 steps) to 7.8 min (95 atoms, 17 steps) on 16 vCPUs (AMD EPYC), summing to 60 min.", "r²SCAN+U single point (24 atoms, 16 k-points, spin-polarised): 41 s on 4 vCPUs (AMD EPYC).", "r²SCAN+U single point, 2 runs (spin-polarised): 25 s (24 atoms, 60 k-points) and 2.6 min (95 atoms, 15 k-points) on 16 vCPUs (AMD EPYC).", "Together these used 17 vCPU-hours.", "Its runs, timed or not, include those on the perfect crystal, but not any shared ones behind its element's energy."]}}